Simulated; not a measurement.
{"formula": "Rb3LiPu2O9", "space_group": "P-3m1", "property": "magnetic ground state among collinear orders", "method": {"name": "r²SCAN+U (U = 1 eV on Pu)", "program": "dft", "known_error": "Our tests don't give its error for the magnetic order of a compound of Np or Pu, and it can choose the wrong order, or give one to a crystal that really has none."}, "notes": ["The moments are spins alone, and a site's is that within a sphere whose radius is about 0.4 of its atom's shortest bond.", "A label such as O2 counts that element's sites, in the structure's order.", "The values with spin–orbit coupling rest on a further run, with no atom moved and the spins started along c. All the others leave it out. A small change in an actinide's spin doesn't show that the coupling matters little.", "The moments on plutonium are the spins alone, without the orbital moment, which opposes the spin and is usually as large or larger. The real moments on plutonium, and their order, may be quite different, or they may vanish.", "With spin–orbit coupling a gap in r²SCAN+U is usually too narrow, so it needn't be nearer the real one than the gap without."], "caution": "Some of these results are doubtful; see the notes after them.", "values": {"magnetic_order": "antiferromagnetic", "kind_of_order_is_decided_in_this_method": true, "net_moment_μB_per_formula_unit": 0.0, "site_moments_μB": {"Pu": [1.32, -1.32], "O2": [0.12, -0.12]}, "with_spin_orbit": {"sizes_of_spin_moments_μB": {"Pu": 1.21}}, "without_it_on_the_same_k_points": {"sizes_of_spin_moments_μB": {"Pu": 1.32}}, "list_of_orders": [{"order": "the ground state's order (spins opposed in all of the Pu–Pu pairs at 4.24 Å and all at 6.06 Å)", "energy_meV_per_magnetic_atom": -39}, {"order": "spins opposed in all of the Pu–Pu pairs at 4.24 Å and none at 6.06 Å", "energy_meV_per_magnetic_atom": -38}, {"order": "spins opposed in 2/3 of the Pu–Pu pairs at 4.24 Å and 2/3 at 6.06 Å", "energy_meV_per_magnetic_atom": -26}, {"order": "spins opposed in 2/3 of the Pu–Pu pairs at 4.24 Å and 1/3 at 6.06 Å", "energy_meV_per_magnetic_atom": -26}, {"order": "parallel spins", "energy_meV_per_magnetic_atom": 0}]}, "structure": {"cell": {"a": 6.006, "c": 7.411}, "sites": [["Rb", "1a", 0, 0, 0], ["Rb", "2d", "1/3", "2/3", 0.3478], ["Li", "1b", 0, 0, 0.5], ["Pu", "2d", "1/3", "2/3", 0.8356], ["O", "3e", 0.5, 0, 0], ["O", "6i", 0.1817, 0.8183, 0.6881]], "relaxed_in": "r²SCAN+U (U = 1 eV on Pu)", "starting_structure": "a calculated one from the Alexandria database"}, "ground_state": {"method": "r²SCAN+U", "program": "dft", "energy_above_hull_meV_per_atom": 86}, "notes_on_the_results": {"notes": ["By their coarse meshes of k-points, the list's energies can be several meV off.", "Spins are opposed in all of the Pu–Pu pairs at 4.24 Å and in none at 6.01 Å. The spins form alternating (001) layers, 2.4 to 5.0 Å apart. The pairs that O bridges at over 140° are Pu–O–Pu at 4.24 Å (180°), all opposed.", "This is the lowest state found from nine collinear starts. The list's distances and energies, per Pu, are from rougher runs with fewer k-points, on the structure relaxed from parallel spins. With the full k-points, and relaxed only where that promised a gain, this state lies 39 meV per Pu below parallel spins. Relaxing this order promised next to no gain, so its structure is the one to which the parallel start relaxed. The list leaves out further states, from −13.5 up.", "The electrons with a U may settle in several states, and this is the lowest that a search found in this cell."]}}